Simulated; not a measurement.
{"material": "amorphous SiO₂/largely crystalline HfO₂ with an oxide layer of 50% Ca and 50% Dy", "family": "dipole layers between amorphous silica and largely crystalline hafnia", "design": {"dopant": "Ca", "codopant": "Dy", "share": 50}, "added_cations_1e14_per_cm2": {"Ca": 3.63, "Dy": 3.63}, "method": "Learned potentials made this structure. NEP89 quenched the two films, and PET-MAD relaxed them, and then, with every mass set to 25 u, melted the middle of the stack at 5000 K, held it at 3200 K for 4.5 ps, cooled it to 1400 K in 9 ps and then to 100 K, and relaxed it. r²SCAN in our DFT code at 500 eV (PAW, Γ point, dipole correction) then relaxed it for up to 12 steps, towards 0.12 eV/Å. Atoms tagged 0 stayed where the potentials put them, and those tagged 2 moved as one body. The undoped stacks' and crystalline oxides' values were calculated beforehand in our DFT code, with the same PAW files. A threshold shift is the vacuum step of a blank, which is the same stack with a layer of HfO₂, less this stack's. The learned potential is poor for open 4f shells, so it melted Y in place of Dy, and only the DFT relaxation tells the two apart. There Dy is trivalent, with its 4f electrons held in the core, so their levels are left out of the gap.", "check_against_measurements": "This method missed its check: for six elements, differences between mean shifts were 0.32 V off, where 0.25 was allowed and predicting no change gives 0.44. That supports a large change's direction, and not its size. The other quantities are unchecked. No measured shift was compared for Ca. Measured with Dy alone, in other stacks: about −0.25 V from a 1 nm cap, of which an unknown share reached the interface (Van Elshocht et al., Journal of Vacuum Science and Technology B 27, 209, 2009).", "limits": "There is no silicon channel, gate metal or fixed charge, and the layer was put at the interface by hand. The potentials have no explicit long-range electrostatics. PET-MAD's energies favour large dipoles more than r²SCAN's do, so it probably exaggerates differences between layers. The slab's free faces can set its gap. The melt's height is fixed by an assumed volume for each oxide, which the added thickness mostly repeats.", "note": "This is one small glass. Its step scatters from glass to glass by 0.6 to 1.2 V, depending on the layer, so only the mean of many is a prediction. A state's shares are as our DFT code divides it among the atoms, and another division would give other shares.", "caution": "Some of these results are doubtful; see the notes after them.", "zero_of_the_shifts": "The blank only adds HfO₂ to HfO₂, which should shift nothing, yet its vacuum step lies 0.26 ± 0.05 V from that of the stack with no layer, for an unknown cause. So the zero of these shifts is unsure by about that much, and those from the blank were mostly more negative than the measured ones.", "threshold_shift_of_all_cells_V": {"mean": -0.68, "standard_error": 0.082, "cells": 128, "mean_from_the_stack_with_no_layer": -0.415}, "r2SCAN": {"vacuum_step_hafnia_less_silica_eV": 0.21, "slab_gap_eV": 3.614, "highest_filled_state_shares": {"Si": 0.0, "O": 0.96, "Hf": 0.04, "Ca": 0.0, "Dy": 0.0}, "lowest_empty_state_shares": {"Si": 0.23, "O": 0.71, "Hf": 0.0, "Ca": 0.04, "Dy": 0.01}, "threshold_shift_V": -2.143, "largest_force_left_eV_per_angstrom": 0.103, "dopants": {"Ca": {"effective_coordination_number": 5.09, "oxygen_bond_angstrom": 2.323, "share_of_its_oxygens_on_Si": 0.63, "share_of_its_oxygens_on_Hf": 0.32}, "Dy": {"effective_coordination_number": 4.82, "oxygen_bond_angstrom": 2.259, "share_of_its_oxygens_on_Si": 0.53, "share_of_its_oxygens_on_Hf": 0.47}}, "Si_O_Si_bridges": 42, "oxygens_on_one_Si": 12, "O_O_bonds": 0}, "structure_from_the_learned_potentials": {"cell_angstrom": [10.5, 10.5, 29.0], "elements": "Si O O O O Si Si O O O Si O Si O O Si Si O Si Si O O O O O O O Si O O Si O O O O O O O Si O Si Si O O Si O Si O O O O Si O O O O Si O O O Si O O Si O O Si O O Si Si Si O Hf Hf O O O O O O O O Hf O Hf O O O O O Hf O Hf O Hf O O O O O Hf Hf O O Hf Hf O O O O O Hf Hf O O O O Hf Hf O O O O Hf Hf O O O O Hf Hf O O Hf Hf O Hf Hf O O O Hf O Ca O O O O O O O Ca O O Ca Dy Dy O Ca Dy Dy", "tags": "000001011011011100101010101100101100001101100101011011011110000110100100221222121111112221212121122121112212111222111122122112111222222112212211111111111111111111", "positions_angstrom": [[2.89, 8.423, 5.798], [7.888, 6.806, 6.146], [8.286, 2.009, 7.124], [9.665, 8.575, 5.65], [4.387, 8.602, 5.222], [8.067, 9.302, 12.844], [6.776, 9.222, 8.679], [4.052, 3.122, 9.988], [1.018, 5.535, 13.407], [8.072, 8.752, 7.815], [10.186, 9.592, 14.852], [10.299, 5.453, 11.074], [1.938, 3.24, 6.865], [7.247, 10.457, 9.542], [8.285, 6.126, 13.301], [9.173, 5.074, 9.869], [1.843, 8.073, 8.339], [3.144, 2.26, 6.385], [7.714, 6.601, 11.916], [1.388, 6.0, 6.339], [6.398, 2.082, 10.545], [4.971, 0.527, 5.632], [1.106, 10.389, 14.945], [1.742, 9.541, 5.44], [9.526, 3.51, 9.704], [8.966, 5.626, 8.334], [7.835, 5.613, 10.628], [7.403, 3.952, 16.454], [0.643, 9.047, 7.797], [0.4, 2.81, 6.56], [10.206, 2.064, 10.021], [2.182, 4.626, 6.102], [3.923, 6.793, 10.639], [5.837, 3.5, 16.338], [7.006, 9.18, 5.387], [5.868, 2.868, 6.077], [1.496, 6.551, 7.871], [10.315, 5.756, 6.042], [3.004, 8.16, 11.093], [6.273, 7.977, 9.606], [8.16, 8.385, 6.221], [7.508, 0.91, 10.81], [7.28, 0.06, 12.164], [10.125, 0.452, 6.17], [8.85, 5.644, 6.71], [0.038, 3.169, 12.955], [0.329, 9.528, 6.26], [1.968, 8.422, 9.896], [4.987, 1.571, 8.136], [9.078, 1.329, 10.917], [10.204, 7.968, 15.054], [9.874, 1.693, 7.142], [9.64, 9.624, 13.218], [4.4, 9.049, 11.181], [2.157, 7.042, 5.362], [6.073, 6.926, 12.035], [5.296, 7.7, 10.824], [2.074, 4.293, 11.286], [8.347, 8.123, 11.657], [5.635, 9.435, 7.552], [4.702, 1.822, 6.543], [6.578, 3.609, 8.438], [3.113, 8.473, 7.415], [0.62, 4.464, 12.242], [9.135, 0.075, 15.559], [1.97, 3.516, 8.449], [2.396, 3.246, 10.018], [10.328, 1.296, 8.626], [8.047, 4.34, 6.246], [5.495, 2.626, 9.288], [7.188, 3.207, 6.968], [5.518, 9.542, 5.939], [3.522, 2.166, 21.95], [0.021, 0.696, 23.343], [1.671, 7.383, 18.15], [7.017, 2.166, 21.955], [5.266, 4.654, 23.72], [5.272, 7.095, 23.771], [5.239, 8.85, 19.978], [5.273, 9.903, 23.716], [8.654, 2.905, 16.13], [5.484, 8.003, 16.307], [8.785, 0.801, 19.83], [3.372, 10.145, 19.564], [3.131, 0.914, 17.798], [10.454, 4.946, 19.664], [0.018, 4.694, 21.763], [0.016, 7.417, 21.958], [0.027, 9.945, 21.759], [7.238, 9.061, 18.128], [1.774, 9.9, 23.714], [5.246, 7.573, 18.294], [3.519, 4.695, 21.764], [3.661, 4.826, 19.639], [0.019, 2.169, 21.957], [6.95, 5.037, 19.726], [1.75, 8.782, 20.088], [3.52, 7.415, 21.96], [8.767, 4.654, 23.719], [8.77, 6.108, 20.029], [7.024, 7.413, 21.952], [1.697, 2.353, 18.32], [8.721, 7.591, 18.616], [3.777, 6.12, 17.943], [1.774, 1.842, 23.766], [3.522, 0.696, 23.341], [5.081, 1.909, 17.624], [8.766, 7.098, 23.778], [7.006, 6.533, 18.229], [5.104, 0.808, 19.444], [8.799, 3.503, 20.156], [3.526, 9.94, 21.76], [7.02, 5.947, 23.347], [8.768, 3.284, 22.245], [5.339, 3.624, 20.062], [3.295, 8.734, 18.003], [4.48, 5.601, 14.524], [0.005, 3.622, 18.202], [7.018, 0.698, 23.346], [8.769, 8.534, 22.243], [5.076, 0.72, 16.093], [1.767, 4.65, 23.719], [8.774, 9.906, 23.711], [5.228, 6.143, 19.94], [8.856, 2.308, 18.436], [1.769, 8.531, 22.243], [8.828, 8.816, 20.174], [1.717, 0.855, 19.853], [1.821, 3.541, 20.066], [5.267, 1.847, 23.773], [5.269, 3.286, 22.245], [5.272, 8.532, 22.244], [1.763, 7.092, 23.772], [7.02, 9.943, 21.762], [0.015, 5.946, 23.348], [6.937, 10.36, 19.615], [1.729, 6.025, 19.589], [1.77, 3.284, 22.243], [3.517, 5.945, 23.35], [1.744, 6.389, 16.342], [8.768, 1.846, 23.772], [7.021, 4.691, 21.764], [0.05, 10.175, 19.604], [7.073, 1.301, 17.99], [6.957, 10.044, 16.055], [10.14, 6.266, 17.868], [1.282, 2.107, 10.49], [2.275, 7.874, 12.448], [1.616, 3.097, 16.109], [7.576, 3.989, 18.089], [0.033, 8.733, 18.137], [3.553, 3.464, 18.035], [3.258, 9.982, 16.038], [7.188, 8.759, 14.058], [7.823, 5.381, 15.804], [0.064, 7.504, 12.661], [6.35, 6.731, 14.788], [0.012, 1.997, 15.151], [0.023, 1.127, 17.933], [3.276, 5.772, 12.754], [10.232, 5.889, 15.663], [3.31, 4.797, 16.204]]}, "structure_after_r2SCAN": {"cell_angstrom": [10.5, 10.5, 29.0], "elements": "Si O O O O Si Si O O O Si O Si O O Si Si O Si Si O O O O O O O Si O O Si O O O O O O O Si O Si Si O O Si O Si O O O O Si O O O O Si O O O Si O O Si O O Si O O Si Si Si O Hf Hf O O O O O O O O Hf O Hf O O O O O Hf O Hf O Hf O O O O O Hf Hf O O Hf Hf O O O O O Hf Hf O O O O Hf Hf O O O O Hf Hf O O O O Hf Hf O O Hf Hf O Hf Hf O O O Hf O Ca O O O O O O O Ca O O Ca Dy Dy O Ca Dy Dy", "tags": "000001011011011100101010101100101100001101100101011011011110000110100100221222121111112221212121122121112212111222111122122112111222222112212211111111111111111111", "positions_angstrom": [[2.89, 8.423, 5.798], [7.888, 6.806, 6.146], [8.286, 2.009, 7.124], [9.665, 8.575, 5.65], [4.387, 8.602, 5.222], [8.198, 9.374, 12.683], [6.776, 9.222, 8.679], [4.064, 3.139, 9.961], [1.07, 5.574, 13.311], [8.072, 8.752, 7.815], [10.335, 9.721, 14.611], [10.364, 5.528, 10.969], [1.938, 3.24, 6.865], [7.212, 10.501, 9.491], [8.515, 6.257, 13.141], [9.206, 5.084, 9.854], [1.843, 8.073, 8.339], [3.144, 2.26, 6.385], [7.809, 6.69, 11.816], [1.388, 6.0, 6.339], [6.389, 2.112, 10.537], [4.971, 0.527, 5.632], [1.243, 10.531, 14.705], [1.742, 9.541, 5.44], [9.585, 3.529, 9.675], [8.966, 5.626, 8.334], [7.859, 5.618, 10.59], [7.553, 4.175, 16.167], [0.643, 9.047, 7.797], [0.4, 2.81, 6.56], [10.243, 2.08, 10.025], [2.182, 4.626, 6.102], [3.974, 6.833, 10.632], [5.997, 3.752, 15.994], [7.006, 9.18, 5.387], [5.868, 2.868, 6.077], [1.496, 6.551, 7.871], [10.315, 5.756, 6.042], [3.047, 8.203, 11.084], [6.286, 7.979, 9.587], [8.16, 8.385, 6.221], [7.51, 0.95, 10.758], [7.294, 0.101, 12.101], [10.125, 0.452, 6.17], [8.85, 5.644, 6.71], [0.046, 3.208, 12.773], [0.329, 9.528, 6.26], [2.003, 8.434, 9.883], [4.987, 1.571, 8.136], [9.07, 1.364, 10.865], [10.32, 8.103, 14.839], [9.874, 1.693, 7.142], [9.781, 9.709, 12.966], [4.443, 9.091, 11.167], [2.157, 7.042, 5.362], [6.172, 7.001, 12.02], [5.341, 7.739, 10.836], [2.092, 4.328, 11.204], [8.399, 8.209, 11.468], [5.635, 9.435, 7.552], [4.702, 1.822, 6.543], [6.578, 3.609, 8.438], [3.113, 8.473, 7.415], [0.647, 4.527, 12.148], [9.265, 0.221, 15.27], [1.97, 3.516, 8.449], [2.412, 3.244, 10.001], [10.328, 1.296, 8.626], [8.047, 4.34, 6.246], [5.495, 2.637, 9.281], [7.188, 3.207, 6.968], [5.518, 9.542, 5.939], [3.694, 2.541, 21.622], [0.193, 1.07, 23.015], [1.82, 7.724, 17.864], [7.189, 2.54, 21.627], [5.438, 5.028, 23.392], [5.444, 7.469, 23.443], [5.394, 9.212, 19.673], [5.445, 10.277, 23.388], [8.803, 3.131, 15.86], [5.572, 8.32, 16.012], [8.965, 1.149, 19.509], [3.531, 10.488, 19.252], [3.288, 1.22, 17.468], [10.614, 5.287, 19.35], [0.19, 5.068, 21.435], [0.188, 7.792, 21.63], [0.198, 10.32, 21.431], [7.34, 9.356, 17.838], [1.946, 10.275, 23.386], [5.401, 7.908, 18.023], [3.69, 5.069, 21.436], [3.832, 5.165, 19.335], [0.191, 2.543, 21.629], [7.106, 5.379, 19.404], [1.905, 9.137, 19.75], [3.691, 7.79, 21.632], [8.939, 5.028, 23.391], [8.915, 6.465, 19.717], [7.195, 7.788, 21.624], [1.869, 2.69, 18.002], [8.862, 7.92, 18.314], [3.964, 6.419, 17.646], [1.945, 2.216, 23.438], [3.694, 1.07, 23.013], [5.233, 2.197, 17.302], [8.937, 7.472, 23.45], [7.155, 6.835, 17.87], [5.258, 1.155, 19.134], [8.991, 3.862, 19.824], [3.697, 10.314, 21.432], [7.192, 6.322, 23.019], [8.94, 3.658, 21.917], [5.513, 3.98, 19.736], [3.467, 9.045, 17.711], [4.61, 5.812, 14.321], [0.163, 3.982, 17.848], [7.19, 1.072, 23.018], [8.941, 8.908, 21.915], [5.24, 0.989, 15.787], [1.939, 5.024, 23.391], [8.945, 10.281, 23.383], [5.4, 6.505, 19.646], [9.018, 2.634, 18.136], [1.94, 8.906, 21.915], [8.977, 9.182, 19.834], [1.861, 1.207, 19.513], [1.976, 3.899, 19.726], [5.439, 2.221, 23.445], [5.44, 3.66, 21.917], [5.444, 8.906, 21.916], [1.935, 7.467, 23.444], [7.192, 10.318, 21.434], [0.186, 6.32, 23.02], [7.099, 10.696, 19.305], [1.901, 6.374, 19.285], [1.942, 3.658, 21.915], [3.688, 6.32, 23.022], [1.892, 6.648, 16.093], [8.939, 2.221, 23.444], [7.192, 5.066, 21.436], [0.208, 10.512, 19.275], [7.234, 1.594, 17.68], [7.084, 10.283, 15.776], [10.309, 6.604, 17.617], [1.332, 2.079, 10.462], [2.326, 7.913, 12.433], [1.776, 3.364, 15.835], [7.688, 4.252, 17.795], [0.182, 9.07, 17.813], [3.733, 3.755, 17.752], [3.442, 10.231, 15.728], [7.388, 8.816, 13.922], [8.006, 5.603, 15.568], [0.102, 7.541, 12.544], [6.459, 6.904, 14.676], [0.149, 2.114, 15.038], [0.179, 1.468, 17.534], [3.315, 5.792, 12.668], [10.395, 5.993, 15.514], [3.417, 5.08, 15.973]]}, "notes_on_the_results": {"known_limit": "Where our DFT code holds a lanthanide's 4f shell in the core, it uses pslibrary's PAW files with an added f projector. That projector was set by agreement with VASP, so a repeat in VASP isn't wholly independent. "}, "run_times": ["melt and quench of 2 cells with the learned potential PET-MAD, 64 runs (162 atoms): 2,986 to 5,353 s each on 4 vCPUs (AMD EPYC, Intel Xeon).", "r²SCAN relaxation in our DFT code, 128 runs (162 atoms): 137 to 1,012 s each on 16 vCPUs (AMD EPYC, Intel Xeon).", "HSE06 single point in our DFT code, 4 runs (162 atoms): 480 to 729 s each on 16 vCPUs (AMD EPYC)."]}